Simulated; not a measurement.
{"formula": "SnB2O3F2", "space_group": "P31m", "property": "point defect", "of": {"defect": "Be on B's site"}, "method": {"name": "HSE06 supercell at one k-point, with the atoms held where r²SCAN+rVV10 left them after a search in PBEsol, and corrected for its size", "program": "VASP 6.6.1, with our DFT code for the band gap and the permittivities, and pydefect 0.10.1 for the correction", "known_error": "Only two deep acceptors' levels were checked, which were 0.06 and 0.13 eV deeper than measured; it binds localised holes less deeply than our study in r²SCAN, by up to 2 eV in the widest gaps."}, "notes": ["Charges from +3 to −1 were calculated, in a supercell of 96 atoms whose images lie 10.1 Å apart. There, at one mean-value k-point, away from Γ, VASP relaxed 15 defect structures with PBEsol, and then, with r²SCAN+rVV10, the best at each charge that the defect held. A relaxation stops, often at its first step in the second functional, once it is predicted to gain under 4 meV more in the first or 8 meV in the second, and that gain is counted. One that runs out of steps may have up to 50 meV left. The size correction (after Kumagai and Oba) uses a static permittivity of 8.9 to 12.7 by axis.", "Only the nearest neighbours are listed, so longer bonds may be left out.", "The remaining notes are on the crystal's structure and ground state.", "The gap in r²SCAN+rVV10 is typically 20 to 30% too narrow, by our tests."], "caution": "Some of these results are doubtful; see the notes after them.", "values": {"host_band_gap_eV": 5.8, "stable_charges": [0, -1], "further_charges_may_be_stable": true, "transition_levels": [{"charges": "0/-1", "above_valence_band_eV": 0.66, "below_conduction_band_eV": 5.14}]}, "structure": {"cell": {"a": 4.497, "c": 4.67}, "sites": [["Sn", "1a", 0, 0, 0], ["B", "2b", "1/3", "2/3", 0.4104], ["O", "3c", 0.3924, 0, 0.3059], ["F", "2b", "1/3", "2/3", 0.7148]], "relaxed_in": "r²SCAN+rVV10", "starting_structure": "a calculated one from the Open Quantum Materials Database"}, "ground_state": {"method": "r²SCAN+rVV10", "program": "our DFT code", "energy_above_hull_meV_per_atom": 0, "magnetic_order": "none"}, "notes_on_the_results": {"notes": ["VASP then ran HSE06 on two of the defect's structures and on the perfect cell, with the atoms held. Those are the states that were stable in r²SCAN or might become so, and the hybrid hasn't tested any other charge. The valence-band top is the perfect cell's highest level, moved by r²SCAN's step from its k-point to the true top, and the gap of 5.8 eV is HSE06's by our DFT code. These values leave out spin–orbit coupling, which narrows the ground state's gap by 0.05 eV.", "As the Fermi level rises through the gap, the defect's charge goes from 0 to −1. (0/−1) lies 0.66 eV above the valence-band top and 5.14 eV below the conduction-band bottom. No positive state was found to be stable in the gap (but no starting structure put a second hole into the first one's distortion).", "Counting from the valence-band top, the study from r²SCAN+rVV10's energies, in the same gap, has (0/−1) at 1.40 eV. That study's energy at a charge of 0 isn't plain r²SCAN's, whose self-interaction tends to spread a carrier. The trapped hole's energy is taken from its orbital, as calculated in the same structure without that carrier.", "At a charge of −1, it has 1 F at 1.57 Å and 3 O at 1.61 Å, where B had 1 F at 1.42 Å and 3 O at 1.47 Å. At a charge of 0, with one unpaired electron and 58% of the atoms' spin on one Sn, it has 1 F at 1.55 Å and 3 O at 1.59 to 1.66 Å, where B had 1 F at 1.42 Å and 3 O at 1.47 Å.", "With self-interaction taken out, the study in r²SCAN traps a hole 1.40 eV from the valence-band top, at a charge of 0. Methods can differ by half an eV or more on such a carrier, even on one structure.", "HSE06 often makes so wide a gap too narrow, by a few tenths of an eV or, in the widest, by over 2 eV, so levels may lie further from one edge or both than is given, and one just inside the true gap may be missed."]}, "run_times": {"this_property": ["Our DFT code, r²SCAN single point (8 atoms, 5×5×5 k-mesh): 3 s on 4 vCPUs (Intel Xeon 6975P-C).", "Our DFT code, r²SCAN single point (8 atoms, 648 k-points): 11 s on 4 vCPUs (Intel Xeon).", "Our DFT code, r²SCAN single point with band energies, 3 runs (8 atoms): from 6 s (5×5×5 k-mesh, bands at 24 k-points) to 11 s (5×5×5 k-mesh, bands at 108 k-points) on 4 vCPUs (Intel Xeon), summing to 24 s.", "Our DFT code, HSE06 single point with band energies (8 atoms, 81 k-points, bands at 3 k-points): 16 s on 16 vCPUs (Intel Xeon).", "Our DFT code, r²SCAN DFPT Γ-point phonons, permittivity and Born charges with their ground state (8 atoms, 5×5×5 k-mesh, further k-points of its own for the field's response): 33 s on 4 vCPUs (Intel Xeon).", "pydefect, finite-size charge corrections, 24 runs: 2 to 3 s each on 4 vCPUs (AMD EPYC), summing to 58 s.", "Its runs, timed or not, include those on the perfect crystal, and the semilocal search for the defect's structures."]}}